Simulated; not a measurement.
{"formula": "Sr2Ir3PdAs4", "space_group": "P-4m2", "property": "orbital make-up of the electronic states", "method": {"name": "r²SCAN, with Löwdin's projections of the states", "program": "our DFT code", "known_error": "In our tests on 61 crystals, our DFT code and VASP agreed within 0.05 eV on a centre and 1 point on a share nine times in ten, but another choice of orbitals often changes a share by 10 to 60% of itself, and typically moves a centre by 0.1 eV, or by 0.3 for an early metal's d and 0.7 for a metal's p."}, "notes": ["Our DFT code projects the states on free atoms' orbitals, made orthogonal by Löwdin's method, and our own script averages over energy, so counts and shares are approximate.", "A shell's centre is the mean energy of the middle 80% of its filled states, over all its element's atoms, and its marks are the means around their 10% and 90% points. Its count includes its share of the bonds, so a formally empty shell has one too.", "Energies are from the Fermi level, and states are counted down to −12 eV, or −17 for As 4s and As 4p. A shell may have gaps between its marks, so its centre is a mean and needn't be a level. Weight in a distant band can pull a mark far out, and the centre too.", "Densities of states are of both spins, and are converged to about 5%, except beside narrow peaks and in dips. Those at the Fermi level are averaged over about 0.1 eV, so beside a steep edge they take in its tail.", "The rest of the states lies in shells that aren't named, such as most elements' outer s, or in no orbital, as between the atoms. Most metals' empty p shells aren't projected on, so their neighbours' counts and shares take in part of that weight.", "The empty d shell of Sr is projected on for the shares, and not for the counts.", "The d shell of Sr is wide enough to take in part of the neighbours' states, so its weight at the Fermi level can be too high.", "These states are calculated without spin–orbit coupling, which would split Ir 5d."], "structure": {"cell": {"a": 4.42, "c": 9.789}, "sites": [["Sr", "2g", 0, 0.5, 0.2564], ["Ir", "1a", 0, 0, 0], ["Ir", "2g", 0, 0.5, 0.6139], ["Pd", "1b", 0.5, 0.5, 0], ["As", "1c", 0.5, 0.5, 0.5], ["As", "1d", 0, 0, 0.5], ["As", "2g", 0, 0.5, 0.866]], "relaxed_in": "r²SCAN", "starting_structure": "a calculated one from the Alexandria database"}, "values": {"filled_shells": {"Ir 5d": {"electrons_per_atom": 8.1, "centre_eV": -2.95, "lower_mark_eV": -5.4, "upper_mark_eV": -1.0}, "Pd 4d": {"electrons_per_atom": 9.3, "centre_eV": -3.45, "lower_mark_eV": -5.2, "upper_mark_eV": -1.7}, "As 4s": {"electrons_per_atom": 1.7, "centre_eV": -11.98, "lower_mark_eV": -13.0, "upper_mark_eV": -6.5}, "As 4p": {"electrons_per_atom": 3.7, "centre_eV": -4.35, "lower_mark_eV": -6.5, "upper_mark_eV": -0.8}}, "states_at_the_fermi_level_per_eV_per_atom": 0.41, "mean_states_per_eV_per_atom_in_ranges_from_the_fermi_level": {"−1.5 to 0 eV": 0.57, "−0.3 to 0 eV": 0.49, "0 to 0.3 eV": 0.47, "0 to 1.5 eV": 0.39}, "shares_at_the_fermi_level_percent": {"Ir 5d": 38, "As 4p": 31, "Sr 4d": 13, "Pd 4d": 9, "As 4s": 2, "the rest": 7}, "states_at_the_fermi_level_per_eV_per_atom_of_its_element": {"Sr 4d": 0.27, "Ir 5d": 0.51, "Pd 4d": 0.36, "As 4s": 0.023, "As 4p": 0.31}}, "ground_state": {"method": "r²SCAN", "program": "our DFT code", "energy_above_hull_meV_per_atom": 64, "magnetic_order": "none"}, "notes_on_the_results": {"notes": ["Within 1.5 eV of the Fermi level the density of states, per eV and atom and averaged over about 0.1 eV, is highest (0.73) at −0.50 eV. Within 1.5 eV of the Fermi level it is lowest (0.19) at +1.30 eV."]}, "run_times": {"this_property": ["Our DFT code, r²SCAN single point with density of states, 2 runs (10 atoms, 256 k-points, 1,575-point k-mesh for the density of states): 21 to 35 s each on 16 vCPUs (AMD EPYC).", "Of these, the runs added for the analysis of the shells (methods run: r²SCAN) used 5.6 vCPU-minutes.", "Of these, the runs added for the analysis of the Fermi level (methods run: r²SCAN) used 9.3 vCPU-minutes.", "A calculation may also rest on runs that weren't added for it."]}}